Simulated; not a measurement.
{"formula": "Li2Cr2PaO7", "space_group": "Cm", "property": "magnetic ground state among collinear orders", "method": {"name": "r²SCAN+U (U = 1 eV on Cr)", "program": "dft", "known_error": "On oxides and halides with a U in our tests, it told rightly whether a magnet has a net moment or is an antiferromagnet in 158 of 184, missed measured ordered moments by 0.3 μB on average, and gave an order to 10 of 11 that really have none."}, "notes": ["The moments are spins alone, and a site's is that within a sphere whose radius is about 0.4 of its atom's shortest bond.", "A label such as Cr2 counts that element's sites, in the structure's order.", "The values with spin–orbit coupling rest on a further run, with no atom moved and the spins started along c. All the others leave it out.", "Few compounds of Pa have been made, so a missing competing phase is likelier than usual.", "In our tests on oxides, the gap in r²SCAN with a U missed measured ones by 0.5 eV on average, and was about as often too wide as too narrow.", "With a U, an order of the d orbitals can distort a crystal far more than it really does."], "caution": "Some of these results are doubtful; see the notes after them.", "structure": {"cell": {"a": 9.89, "b": 3.803, "c": 6.998, "beta": 95.23}, "sites": [["Li", "2a", 0, 0, 0], ["Li", "2a", 0.0465, 0, 0.4979], ["Cr", "2a", 0.3332, 0, 0.7001], ["Cr", "2a", 0.6367, 0, 0.8251], ["Pa", "2a", 0.318, 0, 0.1931], ["O", "2a", 0.1602, 0, 0.8436], ["O", "2a", 0.2359, 0, 0.4451], ["O", "2a", 0.4441, 0, 0.9497], ["O", "2a", 0.511, 0, 0.6094], ["O", "2a", 0.6952, 0, 0.0922], ["O", "2a", 0.8003, 0, 0.7253], ["O", "2a", 0.9365, 0, 0.255]], "relaxed_in": "r²SCAN+U (U = 1 eV on Cr)", "starting_structure": "a calculated one from the Alexandria database"}, "values": {"magnetic_order": "ferromagnetic", "kind_of_order_is_decided_in_this_method": false, "net_moment_μB_per_formula_unit": 5.0, "magnetisation_T": 0.44, "site_moments_μB": {"Cr2": 1.83, "Cr1": 2.31, "O6": -0.11, "O1": 0.05, "O5": -0.04}, "with_spin_orbit": {"sizes_of_spin_moments_μB": {"Cr": {"from": 1.83, "to": 2.31}}, "net_spin_moment_μB_per_formula_unit": 5.0}, "without_it_on_the_same_k_points": {"sizes_of_spin_moments_μB": {"Cr": {"from": 1.83, "to": 2.31}}, "net_spin_moment_μB_per_formula_unit": 5.0}, "list_of_orders": [{"order": "parallel spins", "energy_meV_per_magnetic_atom": 0}, {"order": "spins opposed in none of the Cr1–Cr2 pairs at 2.91 Å, none at 3.05 Å, none of the Cr2–Cr2 pairs at 3.80 Å, none of the Cr1–Cr1 pairs at 3.80 Å and all of the Cr1–Cr2 pairs at 6.54 Å", "energy_meV_per_magnetic_atom": 0.4}, {"order": "spins opposed in none of the Cr1–Cr2 pairs at 2.91 Å, all at 3.05 Å, none of the Cr2–Cr2 pairs at 3.80 Å, none of the Cr1–Cr1 pairs at 3.80 Å and none of the Cr1–Cr2 pairs at 6.54 Å", "energy_meV_per_magnetic_atom": 4.2}, {"order": "spins opposed in half of the Cr1–Cr2 pairs at 2.91 Å, none at 3.05 Å, all of the Cr2–Cr2 pairs at 3.80 Å, all of the Cr1–Cr1 pairs at 3.80 Å and half of the Cr1–Cr2 pairs at 6.54 Å", "energy_meV_per_magnetic_atom": 34}]}, "ground_state": {"method": "r²SCAN+U", "program": "dft", "energy_above_hull_meV_per_atom": 122}, "notes_on_the_results": {"notes": ["By their coarse meshes of k-points, the list's energies can be several meV off.", "The crystal's relaxation moved far from the starting structure.", "The crystal's relaxation began in space group Imm2 with 12 atoms in the primitive cell, and didn't keep that symmetry.", "The magnetic order is undecided, since the lowest states are too close to rank with confidence. One of them has opposed spins and no net moment, and the values are for another. The pairs that O bridges at over 140° are Cr–O–Cr at 3.80 Å (157 to 165°).", "No state is clearly lower than this one, of those found from 29 collinear starts. The list's distances and energies, per Cr, are from rougher runs with fewer k-points, on one structure close to the final one. With the two compared states relaxed and with the full k-points, the best other state of this shape lies 0.4 meV per Cr higher. In the rougher runs, an opposed order at +0.4 meV per Cr has a gap in r²SCAN+U that is 0.05 eV wider than parallel spins'. The list leaves out further states, from +4.5 up.", "Parallel spins gain 1225 meV per Cr by a distortion that changes the crystal's symmetry, to which an opposed order led, and the comparison allows for that.", "The electrons with a U may settle in several states, and this is the lowest that a search found in this cell. The orbitals with a U have less symmetry than the starting structure, and the atoms were free to follow."]}}